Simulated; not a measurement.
{"formula": "AgSn2Se4", "space_group": "Fd-3m", "property": "Bader charges", "method": {"name": "r²SCAN+rVV10, with Bader's analysis of the density", "program": "our DFT code", "known_error": "In our tests on over 100 crystals, our DFT code's and VASP's mean charges of an element differed by 0.01 e in the median, and by about 0.3 e at most, in perchlorates, where our DFT code's match a calculation with all the electrons."}, "notes": ["A Bader charge is not an oxidation state: in a salt it's usually smaller, and in an alloy it also counts how the atoms share the space.", "Our own script averages the atoms' charges, and gives any maximum of the density on a bond between two like atoms of a non-metal or metalloid to those atoms.", "Electrons between the atoms, as in an electride, count as an atom's unless the density has a maximum there.", "The values leave out spin–orbit coupling."], "values": {"mean_charges_e": {"Ag": 0.35, "Sn": 1.24, "Se": -0.71}, "mean_basin_volumes_Å3": {"Ag": 23.6, "Sn": 18.6, "Se": 30.8}}, "structure": {"origin_choice": 2, "cell": {"a": 11.374}, "sites": [["Ag", "8a", 0.125, 0.125, 0.125], ["Sn", "16d", 0.5, 0.5, 0.5], ["Se", "32e", 0.256, 0.256, 0.256]], "relaxed_in": "r²SCAN+rVV10", "starting_structure": "a calculated one from the Alexandria database"}, "ground_state": {"method": "r²SCAN+rVV10", "program": "our DFT code", "energy_above_hull_meV_per_atom": 52, "magnetic_order": "none"}, "run_times": {"this_property": ["Our DFT code, r²SCAN+rVV10 single point with Bader charges (14 atoms, 6×6×6 k-mesh): 27 s on 4 vCPUs (AMD EPYC)."]}}